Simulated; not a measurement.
{"formula": "Pt2SeS", "space_group": "P-4m2", "property": "dielectric response", "method": {"name": "r²SCAN perturbation theory, at 0 K", "program": "dft", "known_error": "In our tests against measurements, in r²SCAN, electronic permittivities over 5, in transition metals' compounds, were typically 16% too high (12 crystals), and static ones under 20 in those compounds were 13% off (10, mostly measured at room temperature)."}, "notes": ["In our tests on crystals that have gaps under 1.5 eV and no Pb or Bi, the electronic permittivity was up to 40% off.", "The indices and the reflectance, at normal incidence, hold well below the gap and above the vibrations, and the polarisability is by Clausius and Mossotti's relation. A single permittivity is a mean over directions, and the single index and the reflectance follow from the mean electronic permittivity. The principal indices are listed lowest first, and the birefringence is their spread.", "Tensors have x along a and y in the plane of a and b, and a Born tensor is that of the atom at its site's listed position, with a row for each direction of the field.", "The listed frequencies are harmonic, at Γ and transverse, with each degenerate set given once. Stability away from Γ wasn't calculated.", "The static permittivity is for a cell that keeps its shape, so it leaves out any part from a piezoelectric strain.", "The values leave out spin–orbit coupling."], "caution": "Some of these results are doubtful; see the notes after them.", "values": {"static_permittivity": 14.9, "electronic_permittivity": 13.5, "ionic_permittivity": 1.34, "refractive_index": 3.68, "principal_refractive_indices": [3.381, 3.381, 4.206], "birefringence": 0.825, "reflectance_below_the_gap": 0.328, "electronic_polarisability_Å3_per_formula_unit": 15.5, "static_permittivity_tensor": [[13.4, 0, 0], [0, 13.4, 0], [0, 0, 17.8]], "electronic_permittivity_tensor": [[11.4, 0, 0], [0, 11.4, 0], [0, 0, 17.7]], "born_charges_e": [{"site": "Pt", "mean": -0.72, "tensor": [[-2.13, 0, 0], [0, 0.71, 0], [0, 0, -0.74]]}, {"site": "Se", "mean": 0.87, "tensor": [[0.96, 0, 0], [0, 0.96, 0], [0, 0, 0.68]]}, {"site": "S", "mean": 0.58, "tensor": [[0.47, 0, 0], [0, 0.47, 0], [0, 0, 0.79]]}], "infrared_active_frequencies_cm-1": [100, 228, 284, 357, 427], "permittivity_that_each_adds": [1.23, 0.03, 0.03, 0.04, 0.02], "other_optical_frequencies_cm-1": [160], "highest_polar_longitudinal_frequency_cm-1": 428}, "structure": {"cell": {"a": 3.58, "c": 6.277}, "sites": [["Pt", "2g", 0, 0.5, 0.26], ["Se", "1a", 0, 0, 0], ["S", "1d", 0, 0, 0.5]], "relaxed_in": "r²SCAN", "starting_structure": "a calculated one, made by putting other elements into a structure from the Materials Project or the Crystallography Open Database and relaxing it with the learned potential PET-OMat"}, "ground_state": {"method": "r²SCAN", "program": "dft", "energy_above_hull_meV_per_atom": 23, "magnetic_order": "none"}, "notes_on_the_results": {"notes": ["The k-mesh may be coarse for the vibrations. It wasn't refined further, since a small error in their forces would change the static permittivity by under 4%.", "The least direct gap is only 0.53 eV in r²SCAN, whose gaps are usually too narrow, so the electronic permittivity and the figures that grow with it may be too large. In our tests r²SCAN's ε∞ was 7% above measurement in GaAs, but 29% in Cu₂O, whose band edge has d states.", "Of the 1.34 that the ions add to the mean permittivity, 1.23 comes from the vibration at 100 cm⁻¹ (kinetic energy 96% Pt). The polar vibrations' mean frequency, weighted by what each adds and taken over inverse squares, is 104 cm⁻¹.", "The lowest optical vibration's kinetic energy is 96% Pt, and the highest one's 93% S.", "The remaining notes are on the crystal's structure and ground state.", "At its size, the gap in r²SCAN is typically 20 to 40% too narrow, by our tests, and can be under half the real one."]}, "run_times": {"this_property": ["r²SCAN DFPT Γ-point phonons, permittivity and Born charges with their ground state (4 atoms, 486 k-points, 1,152-point k-mesh for the density and further k-points of its own for the field's response): 33 s on 16 vCPUs (AMD EPYC)."]}}